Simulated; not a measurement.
{"title": "The residual resistivity of WSi2 (C11b) with Si on sites of W, 12.2 for each 100 of all its sites, which is 37% of its W sites", "composition, at.%": {"W": 21.2, "Si": 78.8}, "the perfect crystal": "WSi2 (C11b), I4/mmm (139)", "series": ["The residual resistivity of WSi2 (C11b) with Si on sites of W", "The residual resistivity of WSi2 (C11b) with defects, about 12 for each 100 of all the crystal's sites", "The residual resistivity of silicides with Si on sites of the other element, about 12 for each 100 of all the crystal's sites"], "method": "The Kubo–Greenwood formula, summed by our own script on the levels and velocities of plane-wave PAW DFT in VASP 6.6.1, in r²SCAN, PBEsol and LDA, all on structures that PBEsol relaxed at 400 eV on 2×2×2 k-points. Each method has one self-consistent run on each cell, on 8 other inequivalent k-points, at 400 eV, with a Gaussian smearing of 0.1 eV and the PBE PAW datasets Si and W. The runs have no spin, and no moments were tried. A periodic cell conducts perfectly by itself, so each one's conductivity, as a mean over directions, was summed with an added scattering rate η of 0.1 to 0.5 eV (a Lorentzian's half width), and fitted to 1/(ρ + aη) + cη. The result is the cells' mean ρ, and the extrapolation is our own. The atoms are at rest, so it leaves out phonons, as well as grain boundaries, surfaces, spin–orbit coupling and localisation beyond the cell.", "structures found by": "Three supercells of different shapes each had 63 W and 126 Si sites. In each, 23 random W atoms were replaced by Si. Each cell was shaken and relaxed on the learned potential PET-MAD, and PBEsol then relaxed its atoms and its cell. The disorder is frozen in, and wasn't annealed. We didn't calculate whether the crystal would hold so much, or would hold it in this form, so a real film may instead have other defects, clusters or a second phase.", "our tests": "We compared about 680 of our results with about 3 defects for each 100 sites, in PBEsol, with the dilute limit by another method and program, which they needn't match exactly. In hosts with ample carriers, about 530 defects with no spin gave a median of 0.99 times that limit, with four fifths between 0.78 and 1.22 times, and all between 0.3 and 2.5. Another 70 weak scatterers, whose limit is under 5 µΩ·cm, gave 0.8 to 2.3 times, and 34 that were run with spin 0.2 to 1.9. In semimetals and other hosts with few carriers, 46 gave 0.1 to 3.3 times. That leaves out the cases that we call unresolved and ten whose guests lay in another place, and no larger amount was compared. The functionals share these errors, so their spread is no bound on them.", "lab check": "This method narrowly passed its lab check on crystals. r²SCAN (or PBEsol, for three with moments) was off by a factor of 1.32 on average, where our limit for passing is 1.35, against the measured residual resistivities of 21 crystals with 2 to 26% of vacancies or solutes. It gave 0.6 to 1.3 times the measured value, but 3.5 times for one nitride whose perfect crystal is unstable. It put in the right order all ten pairs that differ only in amount, and whose measured values differ by over 20%. None had interstitials or exchanged atoms, and none was of NiAl, TiN, Ru, Mo, Rh or Ir.", "doubts": ["Some of these results are doubtful; see the notes after them."], "results": {"r²SCAN": {"the residual resistivity, in µΩ·cm": 186, "the same from each cell alone, µΩ·cm": [216, 179, 164], "the same from η of 0.2 to 0.6 eV, µΩ·cm": 187, "the same for the perfect crystal, which should give zero, µΩ·cm": 1.3, "states at the Fermi level, per eV and atom": 0.28, "the perfect crystal's states there": 0.069}, "PBEsol": {"the residual resistivity, in µΩ·cm": 176, "the same from each cell alone, µΩ·cm": [202, 168, 157], "the same from η of 0.2 to 0.6 eV, µΩ·cm": 175, "the same for the perfect crystal, which should give zero, µΩ·cm": 1.2, "states at the Fermi level, per eV and atom": 0.3, "the perfect crystal's states there": 0.073}, "LDA": {"the residual resistivity, in µΩ·cm": 176, "the same from each cell alone, µΩ·cm": [202, 169, 157], "the same from η of 0.2 to 0.6 eV, µΩ·cm": 175, "the same for the perfect crystal, which should give zero, µΩ·cm": 1.2, "states at the Fermi level, per eV and atom": 0.31, "the perfect crystal's states there": 0.074}}, "the methods' range, as % of their mean": 6, "the resistivity over the number of defects for each 100 of all the sites, µΩ·cm": {"r²SCAN": 15, "PBEsol": 14, "LDA": 14}, "each element's rough share of the states at the Fermi level within the atoms' spheres, in r²SCAN, %": {"W": 54, "Si": 46}, "the relaxed cells, in PBEsol": {"density, g/cm³": 7.25, "the perfect crystal's density, g/cm³": 9.95, "swelling over the perfect crystal with as many sites, % by volume (unsure by 0.5 points or more)": 4.7, "the largest principal strain of any cell against the perfect crystal, at equal volumes, % (unsure by up to 2 points)": 2.2, "rms move of the atoms from their sites, Å": 0.32, "shortest and typical distance from an atom of the first element to the nearest of the second, Å": {"W–W": [3.06, 3.18], "W–Si": [2.48, 2.56], "Si–Si": [2.31, 2.47]}}, "the first cell": {"vectors, Å": [[-11.421, 4.861, 3.949], [6.585, 9.862, 7.893], [1.677, 8.214, -11.859]], "atoms, Å": [["Si", 7.41, 17.91, -4.02], ["Si", 1.28, 7.96, -8.62], ["Si", 2.05, 9.01, -6.54], ["Si", -3.23, 3.37, 2.54], ["Si", -1.47, 11.9, -6.39], ["Si", 0.38, 4.94, -4.02], ["Si", -1.65, 4.9, -1.4], ["Si", -1.64, 4.92, 1.29], ["Si", -0.05, 6.06, -7.51], ["Si", 0.12, 6.96, -5.2], ["Si", -0.11, 6.77, -2.65], ["Si", -0.05, 3.37, 2.66], ["Si", 1.73, 11.56, -6.61], ["Si", -8.72, 9.87, -0.02], ["Si", 1.63, 4.92, -1.35], ["Si", 1.62, 4.92, 1.26], ["Si", -6.49, 13.0, -5.29], ["Si", -6.43, 13.08, -2.56], ["Si", -6.57, 6.48, 2.59], ["Si", -4.86, 14.7, -6.61], ["Si", -4.8, 7.98, -1.42], ["Si", -4.85, 7.97, 1.35], ["Si", -2.83, 10.31, -7.68], ["Si", -3.33, 9.81, -5.26], ["Si", -3.39, 9.8, -2.61], ["Si", -3.52, 12.89, -5.4], ["Si", -3.53, 12.87, -2.46], ["Si", -3.42, 6.35, 2.64], ["Si", -2.67, 7.14, 4.82], ["Si", -1.71, 8.22, -1.26], ["Si", -1.65, 8.14, 1.2], ["Si", -0.13, 9.95, -5.2], ["Si", -0.18, 9.93, -2.54], ["Si", 0.44, 12.66, -4.88], ["Si", -0.14, 13.4, -2.55], ["Si", -0.04, 6.49, 2.6], ["Si", 1.58, 14.59, -6.59], ["Si", 1.53, 8.09, -1.34], ["Si", 1.49, 8.01, 1.29], ["Si", -7.69, 14.88, -4.15], ["Si", 3.59, 10.3, -4.99], ["Si", 3.52, 9.91, -2.41], ["Si", 3.46, 13.56, -5.26], ["Si", 3.24, 13.27, -2.59], ["Si", 3.25, 6.56, 2.59], ["Si", 3.19, 6.64, 5.16], ["Si", -8.33, 11.84, -1.34], ["Si", -8.15, 11.7, 1.32], ["Si", -8.06, 8.26, 6.5], ["Si", -6.42, 16.48, -2.63], ["Si", -6.28, 9.38, -0.06], ["Si", -6.57, 9.78, 2.59], ["Si", -6.55, 9.81, 5.2], ["Si", -5.1, 11.37, -1.22], ["Si", -4.97, 11.46, 1.32], ["Si", -5.03, 8.19, 6.58], ["Si", -3.11, 16.45, -2.61], ["Si", -3.49, 9.67, 2.62], ["Si", -3.44, 9.66, 5.25], ["Si", -1.78, 11.33, -1.22], ["Si", -1.77, 11.19, 1.46], ["Si", -1.18, 8.59, 3.64], ["Si", -0.7, 15.66, -4.75], ["Si", 0.72, 17.05, -3.38], ["Si", 0.72, 10.05, -0.09], ["Si", 0.22, 10.04, 2.33], ["Si", 0.02, 10.07, 5.17], ["Si", 1.82, 11.17, -3.48], ["Si", 1.42, 12.12, -1.16], ["Si", 1.87, 11.77, 1.32], ["Si", 1.05, 8.27, 6.41], ["Si", 3.48, 16.0, -2.69], ["Si", 3.22, 9.46, 0.08], ["Si", 3.25, 9.8, 2.62], ["Si", 3.18, 9.8, 5.15], ["Si", 5.04, 12.2, -3.92], ["Si", 4.94, 11.55, -1.29], ["Si", 4.83, 11.41, 1.28], ["Si", 6.59, 16.13, -5.41], ["Si", 6.66, 16.35, -2.3], ["Si", -6.44, 13.04, 2.66], ["Si", -6.48, 13.01, 5.27], ["Si", -4.85, 14.78, -1.27], ["Si", -4.88, 14.79, 1.29], ["Si", -4.59, 18.03, -1.41], ["Si", -4.31, 18.41, 1.71], ["Si", -4.88, 11.46, 6.5], ["Si", -4.85, 11.44, 8.99], ["Si", -3.32, 13.08, 2.65], ["Si", -3.25, 13.12, 5.23], ["Si", -2.28, 14.22, -3.87], ["Si", -1.9, 14.68, -1.37], ["Si", -1.93, 14.82, 1.27], ["Si", -0.75, 17.65, -1.61], ["Si", -1.39, 18.24, 0.92], ["Si", -2.12, 11.21, 3.95], ["Si", -1.62, 11.38, 6.54], ["Si", -1.8, 11.58, 9.17], ["Si", -0.5, 12.9, 0.31], ["Si", -0.01, 13.1, 2.72], ["Si", 0.03, 13.14, 5.2], ["Si", 1.76, 14.99, -1.22], ["Si", 1.87, 14.73, 1.35], ["Si", 0.43, 10.69, 8.47], ["Si", 2.74, 18.45, -1.07], ["Si", 1.85, 17.77, 1.27], ["Si", 1.71, 11.67, 6.54], ["Si", 4.48, 19.12, -3.08], ["Si", 3.45, 13.21, 2.79], ["Si", 3.36, 13.19, 5.21], ["Si", 5.45, 14.68, -3.72], ["Si", 5.06, 14.7, -1.24], ["Si", 4.95, 14.65, 1.64], ["Si", 4.72, 17.24, -4.41], ["Si", -1.3, 8.11, -9.02], ["Si", -1.55, 8.25, -6.52], ["Si", 4.86, 11.54, 6.58], ["Si", -1.46, 1.74, 1.39], ["Si", 6.48, 12.85, 2.69], ["Si", -0.08, 3.07, -2.63], ["Si", -4.91, 14.67, 6.56], ["Si", -4.87, 14.59, 9.22], ["Si", -3.33, 16.66, 0.33], ["Si", -3.39, 16.35, 2.8], ["Si", -3.33, 16.29, 5.32], ["Si", -3.1, 13.17, 10.56], ["Si", -8.61, 12.42, -6.7], ["Si", -1.62, 14.69, 6.53], ["Si", -8.2, 4.88, 1.27], ["Si", -0.15, 15.78, -0.07], ["Si", 0.27, 16.23, 2.35], ["Si", 0.09, 16.31, 5.22], ["Si", -6.72, 3.29, 2.6], ["Si", -5.2, 11.38, -6.66], ["Si", -4.93, 4.85, -1.35], ["Si", -4.99, 4.77, 1.27], ["Si", -3.15, 6.51, -5.16], ["Si", -3.17, 6.44, -2.69], ["Si", -2.94, 19.73, -0.47], ["Si", -2.57, 20.11, 2.09], ["Si", -9.28, 9.25, -3.29], ["Si", -9.89, 6.46, 2.65], ["Si", -9.81, 6.64, 5.2], ["Si", -1.29, 17.52, 3.47], ["Si", -8.26, 7.94, -1.38], ["Si", -8.28, 7.93, 1.29], ["Si", 0.6, 19.32, -0.17], ["Si", -6.57, 9.82, -5.19], ["Si", -6.58, 9.76, -2.64], ["W", -3.25, 3.32, -0.03], ["W", -0.01, 3.33, -0.03], ["W", -8.17, 5.02, 3.93], ["W", -6.54, 6.51, -0.06], ["W", -4.93, 8.15, -3.99], ["W", -3.37, 12.91, -7.97], ["W", -3.32, 6.46, 0.01], ["W", -1.72, 8.3, -3.9], ["W", -0.08, 10.07, -7.82], ["W", -1.69, 4.91, 3.88], ["W", -0.05, 6.47, -0.06], ["W", 1.59, 8.55, -3.86], ["W", 1.6, 4.89, 3.9], ["W", 3.25, 6.59, -0.04], ["W", -8.04, 11.49, -3.82], ["W", -8.16, 8.18, 3.89], ["W", -4.94, 11.43, -3.95], ["W", -5.0, 8.09, 3.92], ["W", -3.4, 9.75, 0.04], ["W", -1.79, 11.51, -3.88], ["W", 1.57, 8.14, 3.81], ["W", 4.87, 8.21, 3.88], ["W", -6.5, 13.18, 0.04], ["W", -4.9, 14.68, -4.0], ["W", -6.55, 9.84, 7.85], ["W", -4.98, 11.42, 3.92], ["W", -3.31, 12.99, 0.05], ["W", -3.34, 9.83, 7.75], ["W", 1.6, 14.76, -3.94], ["W", 1.68, 11.53, 3.89], ["W", 3.4, 13.25, 0.02], ["W", 4.86, 11.38, 3.98], ["W", 6.45, 13.06, 0.17], ["W", -4.9, 14.68, 3.97], ["W", -3.27, 13.1, 7.8], ["W", -1.61, 14.79, 3.91], ["W", -0.04, 13.16, 7.82], ["W", 1.69, 14.76, 3.93], ["W", 3.63, 16.34, 0.08], ["W", -3.27, 16.2, 7.89]]}, "notes_on_the_results": {"doubts": ["The perfect crystal has few or slow carriers, which so few k-points sample poorly, so with few or weak defects the value may be off severalfold.", "In the relaxation up to 17% of a cell's atoms on sites moved by over 0.6 Å, so the lattice has partly rebuilt itself, and the name says only how it began."]}, "run_times": ["relaxations with the learned potential PET-MAD, and not DFT, 4 runs (189 atoms): 39 to 210 s each on 4 vCPUs (AMD EPYC).", "PBEsol relaxation, in VASP, 10 runs (189 atoms): 219 to 2,842 s each on 32 vCPUs (AMD EPYC, Intel Xeon).", "r²SCAN single point with optical matrix elements, in VASP, 6 runs (189 atoms): 702 to 1,390 s each on 32 vCPUs (AMD EPYC, Intel Xeon).", "PBEsol single point with optical matrix elements, in VASP, 6 runs (189 atoms): 388 to 1,269 s each on 32 vCPUs (AMD EPYC, Intel Xeon).", "LDA single point with optical matrix elements, in VASP, 6 runs (189 atoms): 657 to 938 s each on 32 vCPUs (AMD EPYC, Intel Xeon)."]}